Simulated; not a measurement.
{"formula": "InV3O8", "space_group": "P1", "property": "band gap and magnetic moments under pressure", "method": {"name": "r²SCAN+U (U = 1 eV on V), from cells of slightly less and more volume with the shape and atoms relaxed, at 0 K", "program": "dft", "known_error": "In our tests of r²SCAN on nine mostly stiff crystals without moments, the gap's dE/d ln V was on average 1.0 eV from the measured one and its dE/dP 7 meV per GPa, though a soft crystal's error per GPa can be many times that, and those tests say nothing of a magnet's slopes."}, "notes": ["The remaining notes are on the crystal's structure and ground state.", "r²SCAN+U can choose the wrong magnetic order, or give one to a crystal that really has none.", "A U can give moments to a compound with one d electron that really has none, as it does the metal SrVO₃, and VO₂, whose ions really pair."], "caution": "The crystal's structure or ground state is in some doubt; see the notes after the results.", "structure": {"cell": {"a": 3.83, "b": 6.372, "c": 6.669, "alpha": 73.95, "beta": 89.73, "gamma": 72.76}, "sites": [["In", "1a", 0, 0, 0], ["V", "1a", 0.6109, 0.7723, 0.4014], ["V", "1a", 0.6499, 0.596, 0.9682], ["V", "1a", 0.9169, 0.167, 0.4214], ["O", "1a", 0.0674, 0.8628, 0.3628], ["O", "1a", 0.1934, 0.6276, 0.997], ["O", "1a", 0.4476, 0.1055, 0.3828], ["O", "1a", 0.565, 0.8722, 0.0656], ["O", "1a", 0.6637, 0.6689, 0.7095], ["O", "1a", 0.7458, 0.5009, 0.3748], ["O", "1a", 0.8506, 0.304, 0.0768], ["O", "1a", 0.9428, 0.1143, 0.6791]], "relaxed_in": "r²SCAN+U (U = 1 eV on V)", "starting_structure": "a calculated one from the Alexandria database"}, "values": {"gap_slope_with_pressure_meV_per_GPa": -30.7, "gap_slope_with_log_volume_eV": 4.18, "least_direct_gap_slope_with_log_volume_eV": 4.67, "log_moment_slope_with_log_volume": 0.32, "hydrostatic_bulk_modulus_GPa": 136}, "ground_state": {"method": "r²SCAN+U", "program": "dft", "energy_above_hull_meV_per_atom": 88, "band_gap_eV": 1.02, "magnetic_order": "ferromagnetic", "kind_of_order_is_decided_in_this_method": false}, "notes_on_the_results": {"notes": ["With 2% less and more volume (steps of 0.02 in ln V), and the shape and atoms relaxed, in the same magnetic order, the pressure changes by +2.86 and −2.59 GPa, which is a bulk modulus of 136 GPa. Each 1% of volume changes a by 0.39%, b by 0.21% and c by 0.43%, and the angles too.", "The r²SCAN+U gap changes by −84 meV when squeezed and by +84 meV when stretched, so dE/d ln V is 4.18 eV and dE/dP is −30.7 meV per GPa.", "The least direct gap changes by −93 meV when squeezed and by +94 meV when stretched, so its dE/d ln V is 4.67 eV and its dE/dP is −34.3 meV per GPa.", "The integral of the spin density's size, which is 0.23 μB per atom, changes by −0.59% when squeezed and by +0.67% when stretched, so d ln m/d ln V is 0.32. The net moment doesn't change.", "The remaining notes are on the crystal's structure and ground state.", "The crystal's relaxation began in space group Cm with 12 atoms in the primitive cell, and didn't keep that symmetry."]}, "run_times": {"this_property": ["r²SCAN+U relaxation in a fixed cell, 11 runs (24 atoms, 150 k-points, spin-polarised): from 2.1 min (3 steps) to 4.3 min (7 steps) on 16 vCPUs (AMD EPYC), summing to 37 min.", "r²SCAN+U single point, 3 runs (12 atoms, 288 k-points, spin-polarised): 25 to 37 s each on 16 vCPUs (AMD EPYC), summing to 91 s.", "r²SCAN+U single point with band energies, 3 runs (12 atoms, 288 k-points, bands at 71 k-points, spin-polarised): 28 to 36 s each on 16 vCPUs (AMD EPYC), summing to 98 s.", "Together these used 11 vCPU-hours."]}}